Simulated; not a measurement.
{"conductor": "CuAl2 (θ phase)", "boundary": "(211) twin boundary", "disorientation_deg": 68, "guest": "W in place of Al", "series": ["The resistance that guests add to the (211) twin boundary of CuAl2 (θ phase)", "The resistance that W adds to conductors' grain boundaries"], "method": "Landauer transmission at zero bias between two semi-infinite perfect crystals, from plane-wave PAW DFT in our DFT code, in r²SCAN, PBEsol and LAK (the meta-GGA of Lebeda, Aschebrock and Kümmel), all on one structure. The junction's potential comes from a slab of 120 atoms, with about 15 Å or more of each crystal, k-points that span 38 Å or more, a Gaussian smearing of 0.1 eV and no search for lower electronic states. Each crystal's potential comes from a bulk run of its own. The plane waves fade out smoothly around 450 eV in r²SCAN, 360 eV in PBEsol and 570 eV in LAK. The conductance per area, G, is averaged over the electrons' energies at 300 K, with the atoms at rest, and is summed over 967 inequivalent k-points in r²SCAN, which the program refined. With G₁ and G₂ the perfect crystals' ballistic conductances, the specific resistance is 1/G − (1/G₁ + 1/G₂)/2, a formula that takes the arriving electrons' directions to be randomised. 1 fΩ m² is 10⁻¹⁵ Ω m². Those sizes and methods are of the cell with 2.71 guests per nm². The clean boundary has the same cutoffs, in its own repeat.", "structure_found_by": "The clean boundary is flat, ordered and at 0 K. 873 trials on interatomic potentials, ranked by the learned potential PET-MAD, proposed its forms, at the crystal's own composition. r²SCAN relaxed the best in a periodic bicrystal, whose boundaries are about 14 Å apart, and this is the lowest that ended soundly, or the simplest that ties with it. It was then set between two perfect crystals at r²SCAN's lattice, which were held at the offset of that bicrystal's grains, and r²SCAN relaxed the 19 Å between them again, in a slab with about 7 Å or more of each. At 1.36 guests per nm², a learned potential proposed the guest's sites, r²SCAN relaxed 7 of them, and the lowest sound one was taken. Each denser cell starts from that site in a smaller repeat, with no new search, so it needn't be the lowest form at its coverage, and whether it would form wasn't calculated. Every cell was relaxed as a bicrystal with guests at one of its two boundaries, whose grains could part and slide, and then between perfect crystals as the clean one was. The guests are an ordered array, and not a random one. The dilute guest had no moment over 0.1 μB, so no cell has spin.", "tests": "On 15 ordered grain boundaries in 11 conductors, 25 Å of each crystal in the slab changed the resistance by at most 0.5%. Relaxing a region about 10 Å thicker around each of those boundaries changed its resistance by at most 2%. As a second code, SIESTA with TBtrans repeated 200 of our smaller ordered boundaries in PBEsol, on the same structures and by the same formula. Of those, 95 had a guest, and 183 were drawn at random. It gave no result on 2 more. Our DFT code's whole resistance differed from SIESTA's by a median 1.3%, and by at most 20%. In seven null tests, in which the guest was the host's own atom in a shaken supercell, the resistance came within 1.5% of the clean boundary's, and our margin for a real change is twice that. Without the refined run, what the guests add in the main method moved by a median 0.2% of the clean boundary's resistance, and by at most 3%, in 51 cells of 19 cases. A null test at copper's coherent twin was then 3.6% off, so without that run the margin is 7% at a boundary that reflects under a tenth.", "lab_check": "We found no usable measurement of what a known amount of an impurity adds to a boundary's resistance. On elemental metals' clean boundaries this method missed its lab check, as in earlier studies, since real polycrystals resisted up to several times as much.", "doubts": ["Some of these results are doubtful; see the notes after them."], "the_dilute_site": {"about": "In r²SCAN, PBEsol and RPBE, on r²SCAN's structures, scaled to each method's lattice, at a fixed length and at 0 K. A negative energy favours the boundary over the guest's lowest such site in the bulk. In 20 tests, twice the area moved such an energy by about 0.04 eV on average (3 to 6% of the mean size), and by 0.2 eV at most. The lab check above isn't of these energies.", "sort": "in place of Al", "distance_from_the_boundary's_plane_A": 0.69, "segregation_energy_eV": {"r²SCAN": -0.81, "PBEsol": -0.79, "RPBE": -0.76}}, "by_coverage": [{"guests_per_nm2": 1.36, "guests'_spacing_along_their_rows_and_between_those_A": [8.4, 8.8], "doubts": ["Some of these results are doubtful; see the notes after them."], "results": {"r²SCAN": {"specific_resistance_fOhm_m2": 1.02, "conductance_per_fOhm_m2": 0.4824, "perfect_crystal's_ballistic_conductance_per_fOhm_m2": 0.952, "percent_of_channels_reflected": 49.3, "program's_estimate_of_the_k_sum's_error_in_the_conductance_percent": 0.8}, "PBEsol": {"specific_resistance_fOhm_m2": 0.968, "conductance_per_fOhm_m2": 0.5048, "perfect_crystal's_ballistic_conductance_per_fOhm_m2": 0.988, "percent_of_channels_reflected": 48.9, "program's_estimate_of_the_k_sum's_error_in_the_conductance_percent": 0.8}, "LAK": {"specific_resistance_fOhm_m2": 1.05, "conductance_per_fOhm_m2": 0.4719, "perfect_crystal's_ballistic_conductance_per_fOhm_m2": 0.932, "percent_of_channels_reflected": 49.4, "program's_estimate_of_the_k_sum's_error_in_the_conductance_percent": 0.8}}, "clean_boundary's_specific_resistance_fOhm_m2": {"r²SCAN": 0.914, "PBEsol": 0.867, "LAK": 0.948}, "added_resistance_fOhm_m2": {"r²SCAN": 0.109, "PBEsol": 0.102, "LAK": 0.099}, "added_as_percent_of_the_clean": {"r²SCAN": 12, "PBEsol": 12, "LAK": 10}, "agreement": "All 3 methods with a value have it raise the resistance, by 10% to 12%.", "in_r²SCAN": {"guest's_neighbours_within_1.25_times_its_shortest_bonds_A": {"Al": [2.6, 2.66, 2.71, 2.74, 2.78, 2.86, 3.06], "Cu": [2.72, 2.77, 2.86, 2.86, 2.92, 2.98, 3.01]}, "widening_over_the_clean_boundary_A": 0.01, "grains'_slide_from_the_start_A": 0.11, "largest_change_in_a_distance_under_3.5_A_from_the_start_A": 0.04, "guest's_Bader_charge_e": -1.52}, "notes_on_the_results": {"doubts": ["In r²SCAN and PBEsol and LAK this cell or the clean one lacks the second, refined self-consistent run, so their difference is less sure."]}}, {"guests_per_nm2": 2.71, "guests'_spacing_along_their_rows_and_between_those_A": [4.9, 7.6], "doubts": ["Some of these results are doubtful; see the notes after them."], "results": {"r²SCAN": {"specific_resistance_fOhm_m2": 1.26, "conductance_per_fOhm_m2": 0.4326, "perfect_crystal's_ballistic_conductance_per_fOhm_m2": 0.952, "percent_of_channels_reflected": 54.5, "program's_estimate_of_the_k_sum's_error_in_the_conductance_percent": 0.7}, "PBEsol": {"specific_resistance_fOhm_m2": 1.19, "conductance_per_fOhm_m2": 0.4532, "perfect_crystal's_ballistic_conductance_per_fOhm_m2": 0.987, "percent_of_channels_reflected": 54.1, "program's_estimate_of_the_k_sum's_error_in_the_conductance_percent": 0.7}, "LAK": {"specific_resistance_fOhm_m2": 1.28, "conductance_per_fOhm_m2": 0.4248, "perfect_crystal's_ballistic_conductance_per_fOhm_m2": 0.933, "percent_of_channels_reflected": 54.5, "program's_estimate_of_the_k_sum's_error_in_the_conductance_percent": 0.7}}, "clean_boundary's_specific_resistance_fOhm_m2": {"r²SCAN": 0.914, "PBEsol": 0.867, "LAK": 0.948}, "added_resistance_fOhm_m2": {"r²SCAN": 0.347, "PBEsol": 0.327, "LAK": 0.334}, "added_as_percent_of_the_clean": {"r²SCAN": 38, "PBEsol": 38, "LAK": 35}, "agreement": "All 3 methods with a value have it raise the resistance, by 35% to 38%.", "in_r²SCAN": {"guest's_neighbours_within_1.25_times_its_shortest_bonds_A": {"Al": [2.61, 2.68, 2.71, 2.74, 2.78, 2.87, 3.05], "Cu": [2.73, 2.73, 2.86, 2.94, 2.96, 2.97, 2.99]}, "widening_over_the_clean_boundary_A": -0.01, "grains'_slide_from_the_start_A": 0.33, "largest_change_in_a_distance_under_3.5_A_from_the_start_A": 0.15, "guest's_Bader_charge_e": -1.5}, "notes_on_the_results": {"doubts": ["In r²SCAN and PBEsol and LAK this cell or the clean one lacks the second, refined self-consistent run, so their difference is less sure."]}}], "the_boundary": {"about": "In r²SCAN, for the clean boundary in the periodic bicrystal. A bond joins unlike atoms within 3.2 Å. An atom is disturbed if its neighbours lie, as a root mean square, over a tenth of the shortest bond from their places in either grain.", "lattice_constants_A": [6.001, 6.001, 4.8], "energy_J_m2": 0.283, "excess_volume_A3_per_A2": 0.0, "repeat's_area_A2": 36.9, "the_boundary's_plane_is": "no mirror or glide plane", "disturbed_atoms_per_nm2": 35.2, "net_bonds_missing_per_nm2": 2.7, "shortest_distances_A": {"bicrystal": {"Al–Al": 2.63, "Al–Cu": 2.45, "Cu–Cu": 2.38}, "bulk": {"Al–Al": 2.7, "Al–Cu": 2.56, "Cu–Cu": 2.4}}}, "structure_at_2.71_guests_per_nm2": {"guest's_place_among_the_atoms_between_counted_from_0": 22, "repeat_in_the_plane_A": [[7.6847, 0.0, 0.0], [0.8445, 4.8015, 0.0]], "lower_crystal": {"fills_the_heights_below_A": 4.83, "vectors_A": [[0.8445, 4.8015, 0.0], [-7.6847, 0.0, 0.0], [-3.8423, -1.8753, 2.3425]], "atoms_A": [["Cu", 8.483, 4.669, 6.587], ["Cu", 6.984, 6.132, 7.759], ["Al", 12.322, 5.269, 8.292], ["Al", 6.987, 3.657, 8.396], ["Al", 9.979, 3.125, 7.971], ["Al", 9.33, 5.801, 8.717]]}, "atoms_between_A": [["Cu", 2.299, 3.208, 5.402], ["Al", 5.295, 0.206, 5.636], ["Al", 7.646, 2.338, 5.955], ["Al", 2.303, 0.728, 6.048], ["Al", 4.649, 2.874, 6.374], ["Cu", 8.483, 4.665, 6.587], ["Cu", 6.153, 1.339, 7.765], ["Al", 2.302, 3.128, 7.962], ["Al", 3.807, 0.463, 8.276], ["Al", 7.022, 3.667, 8.447], ["Al", 0.821, 1.004, 8.702], ["Cu", 4.653, 2.788, 8.933], ["Cu", 3.158, 4.244, 10.084], ["Al", 6.145, 1.249, 10.334], ["Al", 3.177, 1.756, 10.764], ["Al", 0.79, 3.47, 10.772], ["Al", 5.465, 3.974, 11.101], ["Cu", 0.804, 0.954, 11.194], ["Cu", 6.895, 2.444, 12.347], ["Al", 3.033, 4.063, 12.626], ["Al", 4.795, 1.482, 13.104], ["Al", 1.347, 1.97, 13.367], ["W", 8.179, 4.615, 13.388], ["Cu", 5.306, 3.928, 13.64], ["Cu", 6.823, 2.412, 14.778], ["Al", 3.029, 0.566, 15.112], ["Al", 5.901, 0.13, 15.546], ["Al", 1.405, 3.379, 15.58], ["Al", 4.539, 2.763, 15.816], ["Cu", 0.696, 0.99, 15.905], ["Cu", 3.017, 4.28, 17.19], ["Al", 6.861, 2.485, 17.365], ["Al", 4.492, 0.341, 17.765], ["Al", 2.176, 1.938, 17.806], ["Al", 8.37, 4.632, 18.126], ["Cu", 4.519, 2.813, 18.364], ["Cu", 6.028, 1.347, 19.508], ["Al", 3.03, 4.342, 19.743], ["Al", 0.696, 2.203, 20.028], ["Al", 6.025, 3.816, 20.165], ["Al", 3.679, 1.677, 20.485], ["Cu", 8.369, 4.678, 20.675], ["Cu", 2.174, 3.207, 21.857], ["Al", 6.026, 1.418, 22.064], ["Al", 4.521, 4.075, 22.398], ["Al", 1.34, 0.881, 22.489], ["Al", 7.516, 3.546, 22.809], ["Cu", 3.681, 1.752, 23.037]], "upper_crystal": {"fills_the_heights_above_A": 23.611, "vectors_A": [[-0.8445, -4.8015, 0.0], [7.6847, 0.0, 0.0], [3.8423, 1.8753, 2.3425]], "atoms_A": [["Cu", -0.167, -0.129, 20.683], ["Cu", 1.332, -1.592, 21.854], ["Al", -4.006, -0.73, 22.388], ["Al", 1.329, 0.883, 22.492], ["Al", -1.663, 1.414, 22.067], ["Al", -1.015, -1.261, 22.813]]}}, "notes_on_the_results": {"doubts": ["Its disturbed atoms lie in separate layers, or spread over more than 9 Å, so it may include a fault beside the named boundary, and its values are those of the whole."]}, "run_times": ["r²SCAN relaxation between two leads, in our DFT code (84 atoms): 11 s on one H200.", "r²SCAN relaxation of a bicrystal and its third vector, in our DFT code, 2 runs (144 atoms): 101 to 108 s each on 32 vCPUs (AMD EPYC 9755).", "r²SCAN relaxation between two leads, in our DFT code, 2 runs (84 to 168 atoms): 52 to 121 s each on 32 vCPUs (AMD EPYC).", "r²SCAN transmission in our DFT code, 3 runs (120 to 240 atoms): 2,028 to 3,531 s each on 32 vCPUs (Intel Xeon).", "PBEsol transmission in our DFT code, 3 runs (120 to 240 atoms): 963 to 3,739 s each on 32 vCPUs (AMD EPYC 9755, Intel Xeon).", "LAK transmission in our DFT code, 3 runs (120 to 240 atoms): 1,318 to 6,527 s each on 32 vCPUs (AMD EPYC, Intel Xeon).", "r²SCAN relaxation of a bicrystal and its third vector, in our DFT code, 2 runs (72 atoms): 87 to 92 s each on 16 vCPUs (Intel Xeon)."]}